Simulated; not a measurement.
{"formula": "BaMoO4", "space_group": "I4_1/a", "property": "how the gap and the moments change with volume and pressure", "method": {"name": "a calculation under pressure, starting from the crystal as relaxed in r²SCAN+D4", "program": "our DFT code", "run_in": "r²SCAN+D4", "as_run": ["Our DFT code calculated the response to pressure, in r²SCAN+D4."], "in_general": "The crystal is held at 2% less and more volume, or 1% if its gap is narrow, with its shape and atoms relaxed, in the ground state's own method and magnetic order. The gap is that method's own, and not a hybrid's. No slope counts where the two sides differ widely, as when another band edge or spin state takes over. Our DFT code or VASP gives each cell's forces, stress, moments and levels. Our DFT code relaxes the atoms, and our own scripts do so for VASP, whose stress they correct for its cutoff. They also choose the cells and take differences."}, "notes": ["Our DFT code calculated the response to pressure, in r²SCAN+D4."], "values": {"gap's_slope_with_the_logarithm_of_the_volume_in_eV": -0.08, "gap's_slope_with_pressure_in_meV_per_GPa": 1.2, "least_direct_gap's_slope_with_the_logarithm_of_the_volume_in_eV": -0.08, "growth_of_the_moments_for_1%_more_volume_in_%": null, "bulk_modulus_under_hydrostatic_pressure_in_GPa": 65}, "structure": {"origin_choice": 2, "cell": {"a": 5.599, "c": 12.699}, "sites": [["Ba", "4a", 0, 0.25, 0.125], ["Mo", "4b", 0, 0.25, 0.625], ["O", "16f", 0.1222, 0.0177, 0.7028]], "relaxed_in": "r²SCAN+D4", "starting_structure": "a measured one from the Crystallography Open Database"}, "notes_on_the_results": {"notes": ["Under pressure: with 2% less and more volume (steps of 0.02 in ln V), and the shape and atoms relaxed, the pressure changes by +1.36 and −1.24 GPa, which is a bulk modulus of 64.9 GPa. Each 1% of volume changes a by 0.28% and c by 0.44%.", "The r²SCAN+D4 gap changes by +2 meV when squeezed and by −2 meV when stretched, so dE/d ln V is −0.08 eV and dE/dP is 1.2 meV per GPa.", "The gap stays direct, so the least direct gap has the same slope."]}, "run_times": {"this_calculation": ["Our DFT code, r²SCAN+D4 relaxation in a fixed cell, 5 runs (12 atoms, 200 k-points): from 10 s to 25 s (both of those: 3 steps) on 16 vCPUs (Intel Xeon), summing to 83 s.", "Our DFT code, r²SCAN+D4 single point with band energies, 3 runs (12 atoms, 4×4×4 k-mesh): from 16 s (bands at 24 k-points) to 22 s (bands at 44 k-points) on 4 vCPUs (Intel Xeon), summing to 55 s.", "Together these used 26 vCPU-minutes."]}}